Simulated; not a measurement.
{"material": "ZrSSe on WS₂", "family": "stacked monolayers of transition-metal dichalcogenides", "design": {"first": "WS2", "second": "ZrSSe"}, "what": "The band offsets of one monolayer on another. The barrier for an electron is the second sheet's conduction edge less the first's, and for a hole the first's valence edge less the second's. Where a sheet's two faces are of different elements, the one named last faces the other sheet. A polar sheet's free structure may be given either way up. No sheet's stability was tested. Structures are Cartesian, in Å.", "method": "Each free sheet is relaxed in r²SCAN+rVV10 within its structure type, after a rough relaxation in PBEsol. Its band edges against the vacuum are HSE06's, with r²SCAN's shift by spin–orbit coupling. A slightly strained common cell, relaxed in r²SCAN+rVV10, adds the dipole that joining makes. It stands for a twisted or incommensurate stack, on which the spacing and binding depend. The sheets' mixing of states and screening of each other are left out, as are excitons, and an alloy is one ordered cell. All is in VASP, without spin polarisation.", "check_against_measurements": {"summary": "Five measured barriers for electrons, all between dichalcogenides of Mo, W or Pt, were missed by 0.07 eV on average, and the difference between two that share a sheet by 0.13 eV, against 0.29 for predicting no change. Three are differences of excitons' energies that neglect their binding, so are probably too small (Baranowski 2017, Catanzaro 2023, Zhao 2024), one is converted from a valence offset (Li 2021, with Goryca 2019's gaps), and the only one from tunnelling spectra was missed by 0.26 eV (Zhang 2025). No polar sheet, no sheet of Zr, Hf or Pd, and no gap or binding energy was checked.", "properties": {"barrier for electrons": {"bar": "missed, with only five measured junctions and four independent changes, where it asks for six of each (their error in a change was 0.13 eV, against 0.29 for predicting none)", "least_change_taken_as_resolved": "0.3 eV"}}, "failed": {"barrier for holes": "an error in a change of 1.12 eV, against a bar of 0.35 and 1.07 for predicting no change, mostly through three doubtful measurements among nine"}}, "first": {"name": "WS2", "formula": "WS2", "structure_type": "trigonal prisms, like MoS₂", "edges_against_the_facing_vacuum_eV": {"r2SCAN": {"valence": -5.894, "conduction": -3.929}, "HSE06": {"valence": -6.093, "conduction": -3.777}, "HSE06_with_spin_orbit_shift": {"valence": -5.878, "conduction": -3.834}}, "edges_in_this_cell's_zone": ["K", "K"], "gap_eV": 2.044, "least_direct_gap_eV": 2.044, "vacuum_rise_from_far_to_facing_side_eV": -0.0, "before_relaxing": {"symbols": ["S", "W", "S"], "cell": [[3.1702, 0.0, 0.0], [-1.5851, 2.745474, 0.0], [0.0, 0.0, 17.166287]], "positions": [[0.0, 1.830316, 7.0], [0.0, 0.0, 8.583144], [0.0, 1.830316, 10.166287]]}, "relaxed": {"symbols": ["S", "W", "S"], "cell": [[3.173337, 0.0, 0.0], [-1.586668, 2.74819, 0.0], [0.0, 0.0, 17.126216]], "positions": [[-0.0, 1.832127, 7.0], [-0.0, 0.0, 8.563108], [-0.0, 1.832127, 10.126216]]}}, "second": {"name": "ZrSSe", "formula": "ZrSeS", "structure_type": "octahedra, like CdI₂", "edges_against_the_facing_vacuum_eV": {"r2SCAN": {"valence": -6.253, "conduction": -5.174}, "HSE06": {"valence": -6.505, "conduction": -5.016}, "HSE06_with_spin_orbit_shift": {"valence": -6.389, "conduction": -5.012}}, "edges_in_this_cell's_zone": ["Γ", "M"], "gap_eV": 1.376, "least_direct_gap_eV": 1.981, "vacuum_rise_from_far_to_facing_side_eV": 0.084, "before_relaxing": {"symbols": ["S", "Zr", "Se"], "cell": [[3.6751, 0.0, 0.0], [-1.83755, 3.18273, 0.0], [0.0, 0.0, 17.151943]], "positions": [[-0.0, 2.12182, 7.0], [0.0, 0.0, 8.450097], [1.83755, 1.06091, 10.151943]]}, "relaxed": {"symbols": ["S", "Zr", "Se"], "cell": [[3.73564, 0.0, 0.0], [-1.86782, 3.235159, 0.0], [0.0, 0.0, 17.006284]], "positions": [[-0.0, 2.156773, 7.0], [-0.0, 0.0, 8.38677], [1.86782, 1.078386, 10.006284]]}}, "alignment": "type II, with electrons in ZrSSe and holes in WS₂, 0.93 eV apart", "barriers_from_first_into_second_eV": {"electron": -1.11, "hole": 0.442}, "stack": {"principal_strains": [[0.0098, 0.0098], [-0.0095, -0.0095]], "spacing_A": 3.363, "rigid_binding_meV_per_A2": 15.74, "rise_of_second_sheet_by_the_dipole_eV": 0.068, "before_relaxing": {"symbols": ["S", "W", "S", "S", "W", "S", "S", "W", "S", "S", "W", "S", "S", "Zr", "Se", "S", "Zr", "Se", "S", "Zr", "Se"], "cell": [[6.408794, 0.0, 0.0], [-3.204397, 5.550178, 0.0], [0.0, 0.0, 23.4715]], "positions": [[-0.0, 1.85006, 7.0], [0.0, 0.0, 8.563108], [-0.0, 1.85006, 10.126216], [-1.602199, 4.625149, 7.0], [-1.602198, 2.775089, 8.563108], [-1.602199, 4.625149, 10.126216], [3.204397, 1.85006, 7.0], [3.204397, 0.0, 8.563108], [3.204397, 1.85006, 10.126216], [1.602199, 4.625149, 7.0], [1.602199, 2.775089, 8.563108], [1.602199, 4.625149, 10.126216], [2.446265, 0.17, 16.4715], [3.514397, 2.020059, 15.08473], [1.378133, 2.02006, 13.465216], [-0.758132, 2.020059, 16.4715], [0.31, 3.870119, 15.08473], [-1.826264, 3.870119, 13.465216], [2.446265, 3.870118, 16.4715], [0.31, 0.17, 15.08473], [4.58253, 0.17, 13.465216]]}, "relaxed": {"symbols": ["S", "W", "S", "S", "W", "S", "S", "W", "S", "S", "W", "S", "S", "Zr", "Se", "S", "Zr", "Se", "S", "Zr", "Se"], "cell": [[6.408794, 0.0, 0.0], [-3.204397, 5.550178, 0.0], [0.0, 0.0, 23.500521]], "positions": [[-0.000137, 1.849978, 7.000784], [-0.000365, 0.000302, 8.553283], [-0.00295, 1.850281, 10.107102], [-1.601783, 4.625539, 7.0], [-1.602472, 2.77575, 8.553711], [-1.600321, 4.629211, 10.099583], [3.204828, 1.850042, 7.000891], [3.206135, 0.000646, 8.553278], [3.205582, 1.850454, 10.10902], [1.602646, 4.624618, 7.000423], [1.602328, 2.77337, 8.553954], [1.603488, 4.620245, 10.10365], [2.446031, 0.169959, 16.499941], [3.512726, 2.019997, 15.100752], [1.380277, 2.021253, 13.464798], [-0.757112, 2.01983, 16.500521], [0.308133, 3.869659, 15.097292], [-1.826687, 3.865943, 13.47107], [2.445525, 3.870511, 16.500089], [0.308106, 0.169937, 15.09614], [4.582409, 0.174025, 13.467031]]}}, "run_times": ["r²SCAN+rVV10 relaxation of a free sheet in VASP, on 10×10 k-points (3 atoms): 177 s on 16 vCPUs (AMD EPYC).", "r²SCAN and HSE06 bands of a free sheet in VASP, on 18×18 k-points (3 atoms): 328 s on 16 vCPUs (AMD EPYC).", "r²SCAN bands of a free sheet with spin–orbit coupling in VASP, on 36×36 k-points (3 atoms): 400 s on 16 vCPUs (AMD EPYC).", "r²SCAN+rVV10 relaxation of a free sheet in VASP, on 9×9 k-points (3 atoms): 398 s on 16 vCPUs (AMD EPYC).", "r²SCAN and HSE06 bands of a free sheet in VASP, on 12×12 k-points (3 atoms): 125 s on 16 vCPUs (Intel Xeon).", "r²SCAN bands of a free sheet with spin–orbit coupling in VASP, on 24×24 k-points (3 atoms): 272 s on 16 vCPUs (AMD EPYC).", "r²SCAN+rVV10 search for the stack's spacing in VASP, on 4×4 k-points (21 atoms): 1,048 s on 16 vCPUs (Intel Xeon).", "r²SCAN+rVV10 relaxation of the stack in VASP, on 4×4 k-points (21 atoms): 586 s on 16 vCPUs (Intel Xeon).", "r²SCAN+rVV10 energy and dipole of the stack in VASP, on 4×4 k-points (21 atoms): 209 s on 16 vCPUs (Intel Xeon).", "r²SCAN+rVV10 energy and dipole of the stack's lower sheet in VASP, on 4×4 k-points (12 atoms): 195 s on 16 vCPUs (Intel Xeon).", "r²SCAN+rVV10 energy and dipole of the stack's upper sheet in VASP, on 4×4 k-points (9 atoms): 181 s on 16 vCPUs (Intel Xeon)."]}